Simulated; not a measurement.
{"formula": "TaW", "space_group": "Fd-3m", "property": "dilute substitutional solute", "of": {"solute": "Al"}, "method": {"name": "r²SCAN supercell, relaxed in a fixed cell and corrected for its strain", "program": "dft", "known_error": "In pure non-magnetic metals, plain r²SCAN missed 22 measured heats of solution by 0.13 eV on average and up to 0.5, 32 changes of volume by 0.6 Å³ and up to 3.8, with transition metals' the worst, and 18 bindings with a vacancy by 0.07 eV and up to 0.2, and all three heats at saturation were 0.3 to 0.7 eV too high; no compound was checked."}, "notes": ["One atom of Al took the place of one of Ta or W in a supercell of 64 atoms that repeats every 11.2 Å, and the atoms were relaxed in the fixed cell. Each of two unlike sites was calculated.", "No site between the atoms was calculated. Each relaxation kept its starting symmetry, so a lower form with less would have been missed. Zero-point motion and the entropy of vibrations are left out.", "The values leave out spin–orbit coupling."], "values": {"replaces": "Ta", "heat_of_solution_from_its_element_eV": 0.01, "chemical_potential_of_the_replaced_atom_for_that_heat_from_its_element_eV": -0.03, "heat_of_solution_at_saturation_eV": 0.86, "change_of_volume_Å3_per_solute_atom": -2.2, "strongest_binding_with_a_neighbouring_vacancy_that_is_not_rare_at_that_chemical_potential_eV": 0.3, "that_vacancy_is_of": "Ta"}, "structure": {"origin_choice": 2, "cell": {"a": 6.449}, "sites": [["Ta", "8a", 0.125, 0.125, 0.125], ["W", "8b", 0.375, 0.375, 0.375]], "relaxed_in": "r²SCAN", "starting_structure": "an ordered model of a disordered alloy, made by putting other elements into a structure from the Materials Project or the Crystallography Open Database and relaxing it with the learned potential PET-OMat"}, "ground_state": {"method": "r²SCAN", "program": "dft", "energy_above_hull_meV_per_atom": 39, "magnetic_order": "none"}, "notes_on_the_results": {"notes": ["Its heat of solution on Ta is 0.01 eV, counted from fcc Al (space group Fm-3m). That is for the growth of the host that favours the solute most, with a chemical potential, counted from the element at 0 K, of −0.03 eV for Ta, in equilibrium with solid Ta₄W₅ (structure by analogy). It would be 0.14 eV on W, in the growth that favours each. At saturation the heat on Ta is 0.86 eV, with chemical potentials, counted from the elements at 0 K, of −0.85 eV for Al and −0.03 eV for Ta, in equilibrium with solid Ta₄W₅ (structure by analogy) and solid Ta₂Al from the Materials Project. That heat depends on how stable solid Ta₄W₅ really is, for which only a predicted structure was used. The higher that is, the less dissolves. The host lies 37 meV per atom above its competing phases, which set the chemical potentials. Its own atoms' are on average that much higher, and one element's may be several times that, which would shift the heats.", "Relaxing moves the nearest atoms: 4 Ta by 0.01 Å inwards on average; 10 W by 0.02 Å inwards on average. By the cell's stress and the host's bulk modulus, each atom of Al would shrink the crystal by 2.2 Å³, or 13% of a mean atom's volume. No moment was put on the solute.", "Its binding energy with a vacancy of Ta at 2.79 Å is 0.30 eV, so they attract. There the Al, which is on Ta, moves 0.32 Å towards the empty site. With other neighbours it is 0.34 eV for W at 3.22 Å and 0.34 eV for W at 2.79 Å. Each is counted from the solute and the vacancy in cells of their own, with every cell corrected for its strain. A lone vacancy takes 3.33 eV on Ta and 4.40 eV on W, in the growth for which the heat of solution is given. A kind that takes over 0.3 eV more than the cheapest is rare, and its binding doesn't count.", "The remaining notes are on the crystal's structure and ground state.", "The crystal lies 39 meV per atom above another structure of this formula, one from OQMD in space group Imma."]}, "run_times": {"this_property": ["Choice of a supercell: 3 s on 16 vCPUs (AMD EPYC).", "r²SCAN single point, 3 runs (4 atoms, 3,456 k-points): 7 to 9 s each on 4 vCPUs (AMD EPYC), summing to 25 s.", "r²SCAN single point, 14 runs: from 50 s (63 atoms, 3×3×3 k-mesh, spin-polarised) to 4.5 min (63 atoms, 6×6×6 k-mesh) on 16 vCPUs (AMD EPYC), summing to 28 min.", "r²SCAN relaxation in a fixed cell, 14 runs (3×3×3 k-mesh): from 36 s (64 atoms, 3 steps) to 91 s (63 atoms, 6 steps) on 16 vCPUs, summing to 13 min.", "Together these used 11 vCPU-hours.", "Its runs, timed or not, include those on the perfect crystal, but not any shared ones behind its elements' energies and its competing phases."]}}